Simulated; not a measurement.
{"series": "interstitial O beside site 44 in a stack of amorphous HfO₂ on amorphous SiO₂, and in stacks of the same bonding, by the share of Zr among Hf and Zr", "what_changes": "the share of Zr among Hf and Zr", "about": "These values are gathered from the members' own records, and the series may have further members that aren't given here. A pair of members is compared in the methods that have both. The methods disagree on it if two put it in opposite orders, each by more than any stated margin, and it's otherwise too close to tell if one is within that margin. Signs are counted likewise. A percentage is null where the mean size is within the margin. Agreement between methods doesn't show that they're right.", "quantities": [{"quantity": "the formation energy of charge +2, in eV, with atoms exchanged with their elements and the Fermi level at the valence edge that each member names", "methods_and_checks": ["Plane-wave PAW DFT, with waves that fade out about a cutoff of 510 eV and end at 561, the one k-point (¼, ¼, ¼) and 0.01 eV of Gaussian smearing. The meta-GGA r²SCAN and the screened hybrid HSE06 each relaxed all the atoms, at a fixed lattice. Each cell is a periodic stack of 200 to 350 atoms or so, and a charge's images are corrected for in a model of layered dielectrics. Each charge has the lowest form that a search found near that site with the charge kept at the defect. Where a level lies outside the stack's gap, one of its charges is only metastable, and may lie several eV over a form that gives its carrier to the bands. A layer's band edges are calculated apart, in the same functional on a k-mesh, and lined up by the potential at its inner atoms. They are the bulk material's, and lack a thin layer's confinement, though a monolayer's are those of the lone sheet. A crystal's have r²SCAN's shift from spin–orbit coupling, which nothing else has, and a glass's lie in the tails of its bands. Against 10 measured levels of dangling bonds at Si and SiC under SiO₂, HSE06 was 0.58 eV off on average (28% of the gap). That failed our check, as it did no better between like cases than predicting no change. On Si its +1/0 levels were on average 0.31 eV too low (28%), and its 0/−1 levels 0.13 eV too high (12%). On SiC those of a C adatom over a second-layer C, which may not be the measured centre, were 2.01 eV too high (62%). Against 46 measured levels of main-group defects in bulk crystals, placed in the middle of such stacks' channels, HSE06 gave a value for 43, and was 0.13 eV off on average (7% of the gap). That missed our marks, but beat predicting no change between like cases. Against 24 measured levels of transition metals placed likewise, HSE06 was 0.18 eV off on average (13% of the gap). That passed our check. Against 9 measured levels in insulators, which are less surely assigned, HSE06 gave a value for 7, and was 0.54 eV off on average (8% of the insulator's calculated gap), mostly too low. That missed our marks, but beat predicting no change between like cases. Against 36 measured valence offsets at insulators, HSE06 was 0.73 eV off on average (36% of their size), mostly too low. That missed our marks, but beat predicting no change between like cases. HSE06's isotropic hyperfine couplings were a median of 22% from 9 measured ones. That missed our marks, but beat predicting no change between like cases."], "members": [{"member": "0%: interstitial O, 0.6 Å into the amorphous SiO₂ from interface 1, amorphous HfO₂ under amorphous SiO₂ (started beside O44), from the valence edge of amorphous HfO₂", "note": "In HSE06's charge −1 and −2 the added atom has displaced one of the stack's own, which leaves O47 as the interstitial. In HSE06's charge 0 the added atom has pushed one of the stack's own over 2 Å away. The place given is the added atom's, and the trap may lie several Å from it. In HSE06's charge −2 the atoms that have moved or rebonded reach nearly or right across the cell, so that form may need its own periodic images. ", "HSE06": -0.47, "HISS": -1.32, "r²SCAN": 1.09}, {"member": "100%: interstitial O, 0.5 Å into the amorphous SiO₂ from interface 1, amorphous ZrO₂ under amorphous SiO₂ (started beside O44), from the valence edge of amorphous ZrO₂", "note": "In HSE06's charge −1 and −2 the atoms that have moved or rebonded reach nearly or right across the cell, so that form may need its own periodic images. ", "HSE06": -0.79, "HISS": -1.6, "r²SCAN": 0.7}], "agreement": {"margin": 0.05, "all methods": {"on_each_member's_sign": {"agree": 0, "disagree": 2}, "on_each_pair's_order": {"agree": 1, "disagree": 0}}, "HISS against HSE06": {"on_each_member's_sign": {"agree": 2, "disagree": 0}, "on_each_pair's_order": {"agree": 1, "disagree": 0}, "mean_difference": -0.83, "mean_absolute_difference_as_percent_of_the_mean_size": 131.7, "mean_absolute_difference_in_changes_between_members_as_percent_of_their_mean_size": 12.5}, "r²SCAN against HSE06": {"on_each_member's_sign": {"agree": 0, "disagree": 2}, "on_each_pair's_order": {"agree": 1, "disagree": 0}, "mean_difference": 1.52, "mean_absolute_difference_as_percent_of_the_mean_size": 242.1, "mean_absolute_difference_in_changes_between_members_as_percent_of_their_mean_size": 21.9}}}, {"quantity": "the formation energy of charge +1, in eV, with atoms exchanged with their elements and the Fermi level at the valence edge that each member names", "methods_and_checks": ["Plane-wave PAW DFT, with waves that fade out about a cutoff of 510 eV and end at 561, the one k-point (¼, ¼, ¼) and 0.01 eV of Gaussian smearing. The meta-GGA r²SCAN and the screened hybrid HSE06 each relaxed all the atoms, at a fixed lattice. Each cell is a periodic stack of 200 to 350 atoms or so, and a charge's images are corrected for in a model of layered dielectrics. Each charge has the lowest form that a search found near that site with the charge kept at the defect. Where a level lies outside the stack's gap, one of its charges is only metastable, and may lie several eV over a form that gives its carrier to the bands. A layer's band edges are calculated apart, in the same functional on a k-mesh, and lined up by the potential at its inner atoms. They are the bulk material's, and lack a thin layer's confinement, though a monolayer's are those of the lone sheet. A crystal's have r²SCAN's shift from spin–orbit coupling, which nothing else has, and a glass's lie in the tails of its bands. Against 10 measured levels of dangling bonds at Si and SiC under SiO₂, HSE06 was 0.58 eV off on average (28% of the gap). That failed our check, as it did no better between like cases than predicting no change. On Si its +1/0 levels were on average 0.31 eV too low (28%), and its 0/−1 levels 0.13 eV too high (12%). On SiC those of a C adatom over a second-layer C, which may not be the measured centre, were 2.01 eV too high (62%). Against 46 measured levels of main-group defects in bulk crystals, placed in the middle of such stacks' channels, HSE06 gave a value for 43, and was 0.13 eV off on average (7% of the gap). That missed our marks, but beat predicting no change between like cases. Against 24 measured levels of transition metals placed likewise, HSE06 was 0.18 eV off on average (13% of the gap). That passed our check. Against 9 measured levels in insulators, which are less surely assigned, HSE06 gave a value for 7, and was 0.54 eV off on average (8% of the insulator's calculated gap), mostly too low. That missed our marks, but beat predicting no change between like cases. Against 36 measured valence offsets at insulators, HSE06 was 0.73 eV off on average (36% of their size), mostly too low. That missed our marks, but beat predicting no change between like cases. HSE06's isotropic hyperfine couplings were a median of 22% from 9 measured ones. That missed our marks, but beat predicting no change between like cases."], "members": [{"member": "0%: interstitial O, 1.8 Å into the amorphous SiO₂ from interface 1, amorphous HfO₂ under amorphous SiO₂ (started beside O44), from the valence edge of amorphous HfO₂", "note": "In HSE06's charge −1 and −2 the added atom has displaced one of the stack's own, which leaves O47 as the interstitial. In HSE06's charge 0 the added atom has pushed one of the stack's own over 2 Å away. The place given is the added atom's, and the trap may lie several Å from it. In HSE06's charge −2 the atoms that have moved or rebonded reach nearly or right across the cell, so that form may need its own periodic images. ", "HSE06": 0.35, "HISS": -0.2, "r²SCAN": 1.07}, {"member": "50%: interstitial O, 1.3 Å into the amorphous Hf₀.₅Zr₀.₅O₂ from interface 1, amorphous Hf₀.₅Zr₀.₅O₂ under amorphous SiO₂ (started beside O44), from the valence edge of amorphous Hf₀.₅Zr₀.₅O₂", "note": "In HSE06 these atoms have left their sites in the clean stack, by up to 1.9 Å: in charge +1, 0, −1 and −2, O215. The energies and levels of such a charge include that rearrangement. In HSE06's charge +1, 0, −1 and −2 the added atom has pushed one of the stack's own over 2 Å away. The place given is the added atom's, and the trap may lie several Å from it. A cell of twice the area moves HSE06's energy of charge 0 by +0.19 eV, so the values aren't converged to better than that. In HSE06's charge +1 the atoms that have moved or rebonded reach nearly or right across the cell, so that form may need its own periodic images. A cell of twice the area gave no check of it.", "HISS": 0.7}, {"member": "100%: interstitial O, 0.6 Å into the amorphous ZrO₂ from interface 1, amorphous ZrO₂ under amorphous SiO₂ (started beside O44), from the valence edge of amorphous ZrO₂", "note": "In HSE06's charge −1 and −2 the atoms that have moved or rebonded reach nearly or right across the cell, so that form may need its own periodic images. ", "HSE06": -0.73, "HISS": -1.24, "r²SCAN": -0.06}]}, {"quantity": "the formation energy of charge −1, in eV, with atoms exchanged with their elements and the Fermi level at the valence edge that each member names", "methods_and_checks": ["Plane-wave PAW DFT, with waves that fade out about a cutoff of 510 eV and end at 561, the one k-point (¼, ¼, ¼) and 0.01 eV of Gaussian smearing. The meta-GGA r²SCAN and the screened hybrid HSE06 each relaxed all the atoms, at a fixed lattice. Each cell is a periodic stack of 200 to 350 atoms or so, and a charge's images are corrected for in a model of layered dielectrics. Each charge has the lowest form that a search found near that site with the charge kept at the defect. Where a level lies outside the stack's gap, one of its charges is only metastable, and may lie several eV over a form that gives its carrier to the bands. A layer's band edges are calculated apart, in the same functional on a k-mesh, and lined up by the potential at its inner atoms. They are the bulk material's, and lack a thin layer's confinement, though a monolayer's are those of the lone sheet. A crystal's have r²SCAN's shift from spin–orbit coupling, which nothing else has, and a glass's lie in the tails of its bands. Against 10 measured levels of dangling bonds at Si and SiC under SiO₂, HSE06 was 0.58 eV off on average (28% of the gap). That failed our check, as it did no better between like cases than predicting no change. On Si its +1/0 levels were on average 0.31 eV too low (28%), and its 0/−1 levels 0.13 eV too high (12%). On SiC those of a C adatom over a second-layer C, which may not be the measured centre, were 2.01 eV too high (62%). Against 46 measured levels of main-group defects in bulk crystals, placed in the middle of such stacks' channels, HSE06 gave a value for 43, and was 0.13 eV off on average (7% of the gap). That missed our marks, but beat predicting no change between like cases. Against 24 measured levels of transition metals placed likewise, HSE06 was 0.18 eV off on average (13% of the gap). That passed our check. Against 9 measured levels in insulators, which are less surely assigned, HSE06 gave a value for 7, and was 0.54 eV off on average (8% of the insulator's calculated gap), mostly too low. That missed our marks, but beat predicting no change between like cases. Against 36 measured valence offsets at insulators, HSE06 was 0.73 eV off on average (36% of their size), mostly too low. That missed our marks, but beat predicting no change between like cases. HSE06's isotropic hyperfine couplings were a median of 22% from 9 measured ones. That missed our marks, but beat predicting no change between like cases."], "members": [{"member": "0%: interstitial O, 2.9 Å into the amorphous HfO₂ from interface 1, amorphous HfO₂ under amorphous SiO₂ (started beside O44), from the valence edge of amorphous HfO₂", "note": "In HSE06's charge −1 and −2 the added atom has displaced one of the stack's own, which leaves O47 as the interstitial. In HSE06's charge 0 the added atom has pushed one of the stack's own over 2 Å away. The place given is the added atom's, and the trap may lie several Å from it. In HSE06's charge −2 the atoms that have moved or rebonded reach nearly or right across the cell, so that form may need its own periodic images. ", "HSE06": 3.46, "HISS": 4.05, "r²SCAN": 2.27}, {"member": "50%: interstitial O, 1.1 Å into the amorphous Hf₀.₅Zr₀.₅O₂ from interface 1, amorphous Hf₀.₅Zr₀.₅O₂ under amorphous SiO₂ (started beside O44), from the valence edge of amorphous Hf₀.₅Zr₀.₅O₂", "note": "In HSE06 these atoms have left their sites in the clean stack, by up to 1.9 Å: in charge +1, 0, −1 and −2, O215. The energies and levels of such a charge include that rearrangement. In HSE06's charge +1, 0, −1 and −2 the added atom has pushed one of the stack's own over 2 Å away. The place given is the added atom's, and the trap may lie several Å from it. A cell of twice the area moves HSE06's energy of charge 0 by +0.19 eV, so the values aren't converged to better than that. In HSE06's charge +1 the atoms that have moved or rebonded reach nearly or right across the cell, so that form may need its own periodic images. A cell of twice the area gave no check of it.", "HSE06": 3.01, "HISS": 3.64, "r²SCAN": 1.78}, {"member": "100%: interstitial O, 2.2 Å into the amorphous ZrO₂ from interface 1, amorphous ZrO₂ under amorphous SiO₂ (started beside O44), from the valence edge of amorphous ZrO₂", "note": "In HSE06's charge −1 and −2 the atoms that have moved or rebonded reach nearly or right across the cell, so that form may need its own periodic images. ", "HSE06": 3.03, "HISS": 3.76, "r²SCAN": 1.68}], "agreement": {"margin": 0.05, "all methods": {"on_each_member's_sign": {"agree": 3, "disagree": 0}, "on_each_pair's_order": {"agree": 2, "disagree": 1}}, "HISS against HSE06": {"on_each_member's_sign": {"agree": 3, "disagree": 0}, "on_each_pair's_order": {"agree": 2, "disagree": 0, "too_close_to_tell": 1}, "mean_difference": 0.65, "mean_absolute_difference_as_percent_of_the_mean_size": 20.5, "mean_absolute_difference_in_changes_between_members_as_percent_of_their_mean_size": 31.1}, "r²SCAN against HSE06": {"on_each_member's_sign": {"agree": 3, "disagree": 0}, "on_each_pair's_order": {"agree": 2, "disagree": 0, "too_close_to_tell": 1}, "mean_difference": -1.26, "mean_absolute_difference_as_percent_of_the_mean_size": 39.7, "mean_absolute_difference_in_changes_between_members_as_percent_of_their_mean_size": 35.6}}}, {"quantity": "the formation energy of charge −2, in eV, with atoms exchanged with their elements and the Fermi level at the valence edge that each member names", "methods_and_checks": ["Plane-wave PAW DFT, with waves that fade out about a cutoff of 510 eV and end at 561, the one k-point (¼, ¼, ¼) and 0.01 eV of Gaussian smearing. The meta-GGA r²SCAN and the screened hybrid HSE06 each relaxed all the atoms, at a fixed lattice. Each cell is a periodic stack of 200 to 350 atoms or so, and a charge's images are corrected for in a model of layered dielectrics. Each charge has the lowest form that a search found near that site with the charge kept at the defect. Where a level lies outside the stack's gap, one of its charges is only metastable, and may lie several eV over a form that gives its carrier to the bands. A layer's band edges are calculated apart, in the same functional on a k-mesh, and lined up by the potential at its inner atoms. They are the bulk material's, and lack a thin layer's confinement, though a monolayer's are those of the lone sheet. A crystal's have r²SCAN's shift from spin–orbit coupling, which nothing else has, and a glass's lie in the tails of its bands. Against 10 measured levels of dangling bonds at Si and SiC under SiO₂, HSE06 was 0.58 eV off on average (28% of the gap). That failed our check, as it did no better between like cases than predicting no change. On Si its +1/0 levels were on average 0.31 eV too low (28%), and its 0/−1 levels 0.13 eV too high (12%). On SiC those of a C adatom over a second-layer C, which may not be the measured centre, were 2.01 eV too high (62%). Against 46 measured levels of main-group defects in bulk crystals, placed in the middle of such stacks' channels, HSE06 gave a value for 43, and was 0.13 eV off on average (7% of the gap). That missed our marks, but beat predicting no change between like cases. Against 24 measured levels of transition metals placed likewise, HSE06 was 0.18 eV off on average (13% of the gap). That passed our check. Against 9 measured levels in insulators, which are less surely assigned, HSE06 gave a value for 7, and was 0.54 eV off on average (8% of the insulator's calculated gap), mostly too low. That missed our marks, but beat predicting no change between like cases. Against 36 measured valence offsets at insulators, HSE06 was 0.73 eV off on average (36% of their size), mostly too low. That missed our marks, but beat predicting no change between like cases. HSE06's isotropic hyperfine couplings were a median of 22% from 9 measured ones. That missed our marks, but beat predicting no change between like cases."], "members": [{"member": "0%: interstitial O, 3.0 Å into the amorphous HfO₂ from interface 1, amorphous HfO₂ under amorphous SiO₂ (started beside O44), from the valence edge of amorphous HfO₂", "note": "In HSE06's charge −1 and −2 the added atom has displaced one of the stack's own, which leaves O47 as the interstitial. In HSE06's charge 0 the added atom has pushed one of the stack's own over 2 Å away. The place given is the added atom's, and the trap may lie several Å from it. In HSE06's charge −2 the atoms that have moved or rebonded reach nearly or right across the cell, so that form may need its own periodic images. ", "HSE06": 4.61, "HISS": 5.7, "r²SCAN": 2.74}, {"member": "50%: interstitial O, 1.1 Å into the amorphous Hf₀.₅Zr₀.₅O₂ from interface 1, amorphous Hf₀.₅Zr₀.₅O₂ under amorphous SiO₂ (started beside O44), from the valence edge of amorphous Hf₀.₅Zr₀.₅O₂", "note": "In HSE06 these atoms have left their sites in the clean stack, by up to 1.9 Å: in charge +1, 0, −1 and −2, O215. The energies and levels of such a charge include that rearrangement. In HSE06's charge +1, 0, −1 and −2 the added atom has pushed one of the stack's own over 2 Å away. The place given is the added atom's, and the trap may lie several Å from it. A cell of twice the area moves HSE06's energy of charge 0 by +0.19 eV, so the values aren't converged to better than that. In HSE06's charge +1 the atoms that have moved or rebonded reach nearly or right across the cell, so that form may need its own periodic images. A cell of twice the area gave no check of it.", "HSE06": 4.3, "HISS": 5.35, "r²SCAN": 2.45}, {"member": "100%: interstitial O, 2.1 Å into the amorphous ZrO₂ from interface 1, amorphous ZrO₂ under amorphous SiO₂ (started beside O44), from the valence edge of amorphous ZrO₂", "note": "In HSE06's charge −1 and −2 the atoms that have moved or rebonded reach nearly or right across the cell, so that form may need its own periodic images. ", "HSE06": 4.07, "HISS": 5.25, "r²SCAN": 2.13}], "agreement": {"margin": 0.05, "all methods": {"on_each_member's_sign": {"agree": 3, "disagree": 0}, "on_each_pair's_order": {"agree": 3, "disagree": 0}}, "HISS against HSE06": {"on_each_member's_sign": {"agree": 3, "disagree": 0}, "on_each_pair's_order": {"agree": 3, "disagree": 0}, "mean_absolute_difference_as_percent_of_the_mean_size": 25.6, "mean_absolute_difference_in_changes_between_members_as_percent_of_their_mean_size": 24.1}, "r²SCAN against HSE06": {"on_each_member's_sign": {"agree": 3, "disagree": 0}, "on_each_pair's_order": {"agree": 3, "disagree": 0}, "mean_difference": -1.89, "mean_absolute_difference_as_percent_of_the_mean_size": 43.6, "mean_absolute_difference_in_changes_between_members_as_percent_of_their_mean_size": 16.7}}}, {"quantity": "the formation energy of charge 0, in eV, with atoms exchanged with their elements", "methods_and_checks": ["Plane-wave PAW DFT, with waves that fade out about a cutoff of 510 eV and end at 561, the one k-point (¼, ¼, ¼) and 0.01 eV of Gaussian smearing. The meta-GGA r²SCAN and the screened hybrid HSE06 each relaxed all the atoms, at a fixed lattice. Each cell is a periodic stack of 200 to 350 atoms or so, and a charge's images are corrected for in a model of layered dielectrics. Each charge has the lowest form that a search found near that site with the charge kept at the defect. Where a level lies outside the stack's gap, one of its charges is only metastable, and may lie several eV over a form that gives its carrier to the bands. A layer's band edges are calculated apart, in the same functional on a k-mesh, and lined up by the potential at its inner atoms. They are the bulk material's, and lack a thin layer's confinement, though a monolayer's are those of the lone sheet. A crystal's have r²SCAN's shift from spin–orbit coupling, which nothing else has, and a glass's lie in the tails of its bands. Against 10 measured levels of dangling bonds at Si and SiC under SiO₂, HSE06 was 0.58 eV off on average (28% of the gap). That failed our check, as it did no better between like cases than predicting no change. On Si its +1/0 levels were on average 0.31 eV too low (28%), and its 0/−1 levels 0.13 eV too high (12%). On SiC those of a C adatom over a second-layer C, which may not be the measured centre, were 2.01 eV too high (62%). Against 46 measured levels of main-group defects in bulk crystals, placed in the middle of such stacks' channels, HSE06 gave a value for 43, and was 0.13 eV off on average (7% of the gap). That missed our marks, but beat predicting no change between like cases. Against 24 measured levels of transition metals placed likewise, HSE06 was 0.18 eV off on average (13% of the gap). That passed our check. Against 9 measured levels in insulators, which are less surely assigned, HSE06 gave a value for 7, and was 0.54 eV off on average (8% of the insulator's calculated gap), mostly too low. That missed our marks, but beat predicting no change between like cases. Against 36 measured valence offsets at insulators, HSE06 was 0.73 eV off on average (36% of their size), mostly too low. That missed our marks, but beat predicting no change between like cases. HSE06's isotropic hyperfine couplings were a median of 22% from 9 measured ones. That missed our marks, but beat predicting no change between like cases."], "members": [{"member": "0%: interstitial O, 4.0 Å into the amorphous SiO₂ from interface 1, amorphous HfO₂ under amorphous SiO₂ (started beside O44), from the valence edge of amorphous HfO₂", "note": "In HSE06's charge −1 and −2 the added atom has displaced one of the stack's own, which leaves O47 as the interstitial. In HSE06's charge 0 the added atom has pushed one of the stack's own over 2 Å away. The place given is the added atom's, and the trap may lie several Å from it. In HSE06's charge −2 the atoms that have moved or rebonded reach nearly or right across the cell, so that form may need its own periodic images. ", "HSE06": 1.47, "HISS": 1.45, "r²SCAN": 1.4}, {"member": "50%: interstitial O, 1.2 Å into the amorphous Hf₀.₅Zr₀.₅O₂ from interface 1, amorphous Hf₀.₅Zr₀.₅O₂ under amorphous SiO₂ (started beside O44), from the valence edge of amorphous Hf₀.₅Zr₀.₅O₂", "note": "In HSE06 these atoms have left their sites in the clean stack, by up to 1.9 Å: in charge +1, 0, −1 and −2, O215. The energies and levels of such a charge include that rearrangement. In HSE06's charge +1, 0, −1 and −2 the added atom has pushed one of the stack's own over 2 Å away. The place given is the added atom's, and the trap may lie several Å from it. A cell of twice the area moves HSE06's energy of charge 0 by +0.19 eV, so the values aren't converged to better than that. In HSE06's charge +1 the atoms that have moved or rebonded reach nearly or right across the cell, so that form may need its own periodic images. A cell of twice the area gave no check of it.", "HSE06": 1.17, "HISS": 1.26, "r²SCAN": 0.95}, {"member": "100%: interstitial O, 0.6 Å into the amorphous ZrO₂ from interface 1, amorphous ZrO₂ under amorphous SiO₂ (started beside O44), from the valence edge of amorphous ZrO₂", "note": "In HSE06's charge −1 and −2 the atoms that have moved or rebonded reach nearly or right across the cell, so that form may need its own periodic images. ", "HSE06": 0.87, "HISS": 0.88, "r²SCAN": 0.7}], "agreement": {"margin": 0.05, "all methods": {"on_each_member's_sign": {"agree": 3, "disagree": 0}, "on_each_pair's_order": {"agree": 3, "disagree": 0}}, "HISS against HSE06": {"on_each_member's_sign": {"agree": 3, "disagree": 0}, "on_each_pair's_order": {"agree": 3, "disagree": 0}, "mean_difference": 0.0267, "mean_absolute_difference_as_percent_of_the_mean_size": 3.4, "mean_absolute_difference_in_changes_between_members_as_percent_of_their_mean_size": 18.3}, "r²SCAN against HSE06": {"on_each_member's_sign": {"agree": 3, "disagree": 0}, "on_each_pair's_order": {"agree": 3, "disagree": 0}, "mean_difference": -0.153, "mean_absolute_difference_as_percent_of_the_mean_size": 13.1, "mean_absolute_difference_in_changes_between_members_as_percent_of_their_mean_size": 25.0}}}, {"quantity": "the level +1/0, in eV over the valence edge that each member names", "methods_and_checks": ["Plane-wave PAW DFT, with waves that fade out about a cutoff of 510 eV and end at 561, the one k-point (¼, ¼, ¼) and 0.01 eV of Gaussian smearing. The meta-GGA r²SCAN and the screened hybrid HSE06 each relaxed all the atoms, at a fixed lattice. Each cell is a periodic stack of 200 to 350 atoms or so, and a charge's images are corrected for in a model of layered dielectrics. Each charge has the lowest form that a search found near that site with the charge kept at the defect. Where a level lies outside the stack's gap, one of its charges is only metastable, and may lie several eV over a form that gives its carrier to the bands. A layer's band edges are calculated apart, in the same functional on a k-mesh, and lined up by the potential at its inner atoms. They are the bulk material's, and lack a thin layer's confinement, though a monolayer's are those of the lone sheet. A crystal's have r²SCAN's shift from spin–orbit coupling, which nothing else has, and a glass's lie in the tails of its bands. Against 10 measured levels of dangling bonds at Si and SiC under SiO₂, HSE06 was 0.58 eV off on average (28% of the gap). That failed our check, as it did no better between like cases than predicting no change. On Si its +1/0 levels were on average 0.31 eV too low (28%), and its 0/−1 levels 0.13 eV too high (12%). On SiC those of a C adatom over a second-layer C, which may not be the measured centre, were 2.01 eV too high (62%). Against 46 measured levels of main-group defects in bulk crystals, placed in the middle of such stacks' channels, HSE06 gave a value for 43, and was 0.13 eV off on average (7% of the gap). That missed our marks, but beat predicting no change between like cases. Against 24 measured levels of transition metals placed likewise, HSE06 was 0.18 eV off on average (13% of the gap). That passed our check. Against 9 measured levels in insulators, which are less surely assigned, HSE06 gave a value for 7, and was 0.54 eV off on average (8% of the insulator's calculated gap), mostly too low. That missed our marks, but beat predicting no change between like cases. Against 36 measured valence offsets at insulators, HSE06 was 0.73 eV off on average (36% of their size), mostly too low. That missed our marks, but beat predicting no change between like cases. HSE06's isotropic hyperfine couplings were a median of 22% from 9 measured ones. That missed our marks, but beat predicting no change between like cases."], "members": [{"member": "0%: interstitial O, in charge +1, 1.8 Å into the amorphous SiO₂ from interface 1, amorphous HfO₂ under amorphous SiO₂; in charge 0, 4.0 Å into the amorphous SiO₂ from interface 1, amorphous HfO₂ under amorphous SiO₂ (started beside O44), from the valence edge of amorphous HfO₂", "note": "In HSE06's charge −1 and −2 the added atom has displaced one of the stack's own, which leaves O47 as the interstitial. In HSE06's charge 0 the added atom has pushed one of the stack's own over 2 Å away. The place given is the added atom's, and the trap may lie several Å from it. In HSE06's charge −2 the atoms that have moved or rebonded reach nearly or right across the cell, so that form may need its own periodic images. ", "HSE06": 1.12, "HISS": 1.66, "TASK": 0.51, "r²SCAN": 0.33}, {"member": "50%: interstitial O, in charge +1, 1.3 Å into the amorphous Hf₀.₅Zr₀.₅O₂ from interface 1, amorphous Hf₀.₅Zr₀.₅O₂ under amorphous SiO₂; in charge 0, 1.2 Å into the amorphous Hf₀.₅Zr₀.₅O₂ from interface 1, amorphous Hf₀.₅Zr₀.₅O₂ under amorphous SiO₂ (started beside O44), from the valence edge of amorphous Hf₀.₅Zr₀.₅O₂", "note": "In HSE06 these atoms have left their sites in the clean stack, by up to 1.9 Å: in charge +1, 0, −1 and −2, O215. The energies and levels of such a charge include that rearrangement. In HSE06's charge +1, 0, −1 and −2 the added atom has pushed one of the stack's own over 2 Å away. The place given is the added atom's, and the trap may lie several Å from it. A cell of twice the area moves HSE06's energy of charge 0 by +0.19 eV, so the values aren't converged to better than that. In HSE06's charge +1 the atoms that have moved or rebonded reach nearly or right across the cell, so that form may need its own periodic images. A cell of twice the area gave no check of it.", "HSE06": 0.09, "TASK": -0.7}, {"member": "100%: interstitial O, in charge +1, 0.6 Å into the amorphous ZrO₂ from interface 1, amorphous ZrO₂ under amorphous SiO₂; in charge 0, 0.6 Å into the amorphous ZrO₂ from interface 1, amorphous ZrO₂ under amorphous SiO₂ (started beside O44), from the valence edge of amorphous ZrO₂", "note": "In HSE06's charge −1 and −2 the atoms that have moved or rebonded reach nearly or right across the cell, so that form may need its own periodic images. ", "HSE06": 1.6, "HISS": 2.12, "TASK": 0.86, "r²SCAN": 0.76}]}, {"quantity": "the level +2/+1, in eV over the valence edge that each member names", "methods_and_checks": ["Plane-wave PAW DFT, with waves that fade out about a cutoff of 510 eV and end at 561, the one k-point (¼, ¼, ¼) and 0.01 eV of Gaussian smearing. The meta-GGA r²SCAN and the screened hybrid HSE06 each relaxed all the atoms, at a fixed lattice. Each cell is a periodic stack of 200 to 350 atoms or so, and a charge's images are corrected for in a model of layered dielectrics. Each charge has the lowest form that a search found near that site with the charge kept at the defect. Where a level lies outside the stack's gap, one of its charges is only metastable, and may lie several eV over a form that gives its carrier to the bands. A layer's band edges are calculated apart, in the same functional on a k-mesh, and lined up by the potential at its inner atoms. They are the bulk material's, and lack a thin layer's confinement, though a monolayer's are those of the lone sheet. A crystal's have r²SCAN's shift from spin–orbit coupling, which nothing else has, and a glass's lie in the tails of its bands. Against 10 measured levels of dangling bonds at Si and SiC under SiO₂, HSE06 was 0.58 eV off on average (28% of the gap). That failed our check, as it did no better between like cases than predicting no change. On Si its +1/0 levels were on average 0.31 eV too low (28%), and its 0/−1 levels 0.13 eV too high (12%). On SiC those of a C adatom over a second-layer C, which may not be the measured centre, were 2.01 eV too high (62%). Against 46 measured levels of main-group defects in bulk crystals, placed in the middle of such stacks' channels, HSE06 gave a value for 43, and was 0.13 eV off on average (7% of the gap). That missed our marks, but beat predicting no change between like cases. Against 24 measured levels of transition metals placed likewise, HSE06 was 0.18 eV off on average (13% of the gap). That passed our check. Against 9 measured levels in insulators, which are less surely assigned, HSE06 gave a value for 7, and was 0.54 eV off on average (8% of the insulator's calculated gap), mostly too low. That missed our marks, but beat predicting no change between like cases. Against 36 measured valence offsets at insulators, HSE06 was 0.73 eV off on average (36% of their size), mostly too low. That missed our marks, but beat predicting no change between like cases. HSE06's isotropic hyperfine couplings were a median of 22% from 9 measured ones. That missed our marks, but beat predicting no change between like cases."], "members": [{"member": "0%: interstitial O, in charge +2, 0.6 Å into the amorphous SiO₂ from interface 1, amorphous HfO₂ under amorphous SiO₂; in charge +1, 1.8 Å into the amorphous SiO₂ from interface 1, amorphous HfO₂ under amorphous SiO₂ (started beside O44), from the valence edge of amorphous HfO₂", "note": "In HSE06's charge −1 and −2 the added atom has displaced one of the stack's own, which leaves O47 as the interstitial. In HSE06's charge 0 the added atom has pushed one of the stack's own over 2 Å away. The place given is the added atom's, and the trap may lie several Å from it. In HSE06's charge −2 the atoms that have moved or rebonded reach nearly or right across the cell, so that form may need its own periodic images. ", "HSE06": 0.82, "HISS": 1.12, "TASK": -0.04, "r²SCAN": -0.02}, {"member": "100%: interstitial O, in charge +2, 0.5 Å into the amorphous SiO₂ from interface 1, amorphous ZrO₂ under amorphous SiO₂; in charge +1, 0.6 Å into the amorphous ZrO₂ from interface 1, amorphous ZrO₂ under amorphous SiO₂ (started beside O44), from the valence edge of amorphous ZrO₂", "note": "In HSE06's charge −1 and −2 the atoms that have moved or rebonded reach nearly or right across the cell, so that form may need its own periodic images. ", "HSE06": 0.06, "HISS": 0.36, "TASK": -0.77, "r²SCAN": -0.77}], "agreement": {"margin": 0.05, "HISS against HSE06": {"on_each_member's_sign": {"agree": 2, "disagree": 0}, "on_each_pair's_order": {"agree": 1, "disagree": 0}, "mean_difference": 0.3, "mean_absolute_difference_as_percent_of_the_mean_size": 68.2, "mean_absolute_difference_in_changes_between_members_as_percent_of_their_mean_size": 0.0}, "TASK against HSE06": {"on_each_member's_sign": {"agree": 0, "disagree": 1, "too_close_to_tell": 1}, "on_each_pair's_order": {"agree": 1, "disagree": 0}, "mean_difference": -0.845, "mean_absolute_difference_as_percent_of_the_mean_size": 192.0, "mean_absolute_difference_in_changes_between_members_as_percent_of_their_mean_size": 3.9}, "r²SCAN against HSE06": {"on_each_member's_sign": {"agree": 0, "disagree": 1, "too_close_to_tell": 1}, "on_each_pair's_order": {"agree": 1, "disagree": 0}, "mean_difference": -0.835, "mean_absolute_difference_as_percent_of_the_mean_size": 189.8, "mean_absolute_difference_in_changes_between_members_as_percent_of_their_mean_size": 1.3}}}, {"quantity": "the level 0/−1, in eV over the valence edge that each member names", "methods_and_checks": ["Plane-wave PAW DFT, with waves that fade out about a cutoff of 510 eV and end at 561, the one k-point (¼, ¼, ¼) and 0.01 eV of Gaussian smearing. The meta-GGA r²SCAN and the screened hybrid HSE06 each relaxed all the atoms, at a fixed lattice. Each cell is a periodic stack of 200 to 350 atoms or so, and a charge's images are corrected for in a model of layered dielectrics. Each charge has the lowest form that a search found near that site with the charge kept at the defect. Where a level lies outside the stack's gap, one of its charges is only metastable, and may lie several eV over a form that gives its carrier to the bands. A layer's band edges are calculated apart, in the same functional on a k-mesh, and lined up by the potential at its inner atoms. They are the bulk material's, and lack a thin layer's confinement, though a monolayer's are those of the lone sheet. A crystal's have r²SCAN's shift from spin–orbit coupling, which nothing else has, and a glass's lie in the tails of its bands. Against 10 measured levels of dangling bonds at Si and SiC under SiO₂, HSE06 was 0.58 eV off on average (28% of the gap). That failed our check, as it did no better between like cases than predicting no change. On Si its +1/0 levels were on average 0.31 eV too low (28%), and its 0/−1 levels 0.13 eV too high (12%). On SiC those of a C adatom over a second-layer C, which may not be the measured centre, were 2.01 eV too high (62%). Against 46 measured levels of main-group defects in bulk crystals, placed in the middle of such stacks' channels, HSE06 gave a value for 43, and was 0.13 eV off on average (7% of the gap). That missed our marks, but beat predicting no change between like cases. Against 24 measured levels of transition metals placed likewise, HSE06 was 0.18 eV off on average (13% of the gap). That passed our check. Against 9 measured levels in insulators, which are less surely assigned, HSE06 gave a value for 7, and was 0.54 eV off on average (8% of the insulator's calculated gap), mostly too low. That missed our marks, but beat predicting no change between like cases. Against 36 measured valence offsets at insulators, HSE06 was 0.73 eV off on average (36% of their size), mostly too low. That missed our marks, but beat predicting no change between like cases. HSE06's isotropic hyperfine couplings were a median of 22% from 9 measured ones. That missed our marks, but beat predicting no change between like cases."], "members": [{"member": "0%: interstitial O, in charge 0, 4.0 Å into the amorphous SiO₂ from interface 1, amorphous HfO₂ under amorphous SiO₂; in charge −1, 2.9 Å into the amorphous HfO₂ from interface 1, amorphous HfO₂ under amorphous SiO₂ (started beside O44), from the valence edge of amorphous HfO₂", "note": "In HSE06 these two charges are never the lowest together. In HSE06's charge −1 and −2 the added atom has displaced one of the stack's own, which leaves O47 as the interstitial. In HSE06's charge 0 the added atom has pushed one of the stack's own over 2 Å away. The place given is the added atom's, and the trap may lie several Å from it. In HSE06's charge −2 the atoms that have moved or rebonded reach nearly or right across the cell, so that form may need its own periodic images. ", "HSE06": 1.99, "HISS": 2.59, "TASK": 0.97, "r²SCAN": 0.87}, {"member": "50%: interstitial O, in charge 0, 1.2 Å into the amorphous Hf₀.₅Zr₀.₅O₂ from interface 1, amorphous Hf₀.₅Zr₀.₅O₂ under amorphous SiO₂; in charge −1, 1.1 Å into the amorphous Hf₀.₅Zr₀.₅O₂ from interface 1, amorphous Hf₀.₅Zr₀.₅O₂ under amorphous SiO₂ (started beside O44), from the valence edge of amorphous Hf₀.₅Zr₀.₅O₂", "note": "In HSE06 these two charges are never the lowest together. In HSE06 these atoms have left their sites in the clean stack, by up to 1.9 Å: in charge +1, 0, −1 and −2, O215. The energies and levels of such a charge include that rearrangement. In HSE06's charge +1, 0, −1 and −2 the added atom has pushed one of the stack's own over 2 Å away. The place given is the added atom's, and the trap may lie several Å from it. A cell of twice the area moves HSE06's energy of charge 0 by +0.19 eV, so the values aren't converged to better than that. In HSE06's charge +1 the atoms that have moved or rebonded reach nearly or right across the cell, so that form may need its own periodic images. A cell of twice the area gave no check of it.", "HSE06": 1.84, "HISS": 2.37, "TASK": 1.09, "r²SCAN": 0.83}, {"member": "100%: interstitial O, in charge 0, 0.6 Å into the amorphous ZrO₂ from interface 1, amorphous ZrO₂ under amorphous SiO₂; in charge −1, 2.2 Å into the amorphous ZrO₂ from interface 1, amorphous ZrO₂ under amorphous SiO₂ (started beside O44), from the valence edge of amorphous ZrO₂", "note": "In HSE06 these two charges are never the lowest together. In HSE06's charge −1 and −2 the atoms that have moved or rebonded reach nearly or right across the cell, so that form may need its own periodic images. ", "HSE06": 2.16, "HISS": 2.87, "TASK": 1.42, "r²SCAN": 0.98}], "agreement": {"margin": 0.05, "HISS against HSE06": {"on_each_member's_sign": {"agree": 3, "disagree": 0}, "on_each_pair's_order": {"agree": 3, "disagree": 0}, "mean_difference": 0.613, "mean_absolute_difference_as_percent_of_the_mean_size": 30.7, "mean_absolute_difference_in_changes_between_members_as_percent_of_their_mean_size": 56.2}, "TASK against HSE06": {"on_each_member's_sign": {"agree": 3, "disagree": 0}, "on_each_pair's_order": {"agree": 2, "disagree": 1}, "mean_difference": -0.837, "mean_absolute_difference_as_percent_of_the_mean_size": 41.9, "mean_absolute_difference_in_changes_between_members_as_percent_of_their_mean_size": 87.5}, "r²SCAN against HSE06": {"on_each_member's_sign": {"agree": 3, "disagree": 0}, "on_each_pair's_order": {"agree": 2, "disagree": 0, "too_close_to_tell": 1}, "mean_difference": -1.1, "mean_absolute_difference_as_percent_of_the_mean_size": 55.3, "mean_absolute_difference_in_changes_between_members_as_percent_of_their_mean_size": 53.1}}}, {"quantity": "the level 0/−2, in eV over the valence edge that each member names", "methods_and_checks": ["Plane-wave PAW DFT, with waves that fade out about a cutoff of 510 eV and end at 561, the one k-point (¼, ¼, ¼) and 0.01 eV of Gaussian smearing. The meta-GGA r²SCAN and the screened hybrid HSE06 each relaxed all the atoms, at a fixed lattice. Each cell is a periodic stack of 200 to 350 atoms or so, and a charge's images are corrected for in a model of layered dielectrics. Each charge has the lowest form that a search found near that site with the charge kept at the defect. Where a level lies outside the stack's gap, one of its charges is only metastable, and may lie several eV over a form that gives its carrier to the bands. A layer's band edges are calculated apart, in the same functional on a k-mesh, and lined up by the potential at its inner atoms. They are the bulk material's, and lack a thin layer's confinement, though a monolayer's are those of the lone sheet. A crystal's have r²SCAN's shift from spin–orbit coupling, which nothing else has, and a glass's lie in the tails of its bands. Against 10 measured levels of dangling bonds at Si and SiC under SiO₂, HSE06 was 0.58 eV off on average (28% of the gap). That failed our check, as it did no better between like cases than predicting no change. On Si its +1/0 levels were on average 0.31 eV too low (28%), and its 0/−1 levels 0.13 eV too high (12%). On SiC those of a C adatom over a second-layer C, which may not be the measured centre, were 2.01 eV too high (62%). Against 46 measured levels of main-group defects in bulk crystals, placed in the middle of such stacks' channels, HSE06 gave a value for 43, and was 0.13 eV off on average (7% of the gap). That missed our marks, but beat predicting no change between like cases. Against 24 measured levels of transition metals placed likewise, HSE06 was 0.18 eV off on average (13% of the gap). That passed our check. Against 9 measured levels in insulators, which are less surely assigned, HSE06 gave a value for 7, and was 0.54 eV off on average (8% of the insulator's calculated gap), mostly too low. That missed our marks, but beat predicting no change between like cases. Against 36 measured valence offsets at insulators, HSE06 was 0.73 eV off on average (36% of their size), mostly too low. That missed our marks, but beat predicting no change between like cases. HSE06's isotropic hyperfine couplings were a median of 22% from 9 measured ones. That missed our marks, but beat predicting no change between like cases."], "members": [{"member": "0%: interstitial O, in charge 0, 4.0 Å into the amorphous SiO₂ from interface 1, amorphous HfO₂ under amorphous SiO₂; in charge −2, 3.0 Å into the amorphous HfO₂ from interface 1, amorphous HfO₂ under amorphous SiO₂ (started beside O44), from the valence edge of amorphous HfO₂", "note": "In HSE06's charge −1 and −2 the added atom has displaced one of the stack's own, which leaves O47 as the interstitial. In HSE06's charge 0 the added atom has pushed one of the stack's own over 2 Å away. The place given is the added atom's, and the trap may lie several Å from it. In HSE06's charge −2 the atoms that have moved or rebonded reach nearly or right across the cell, so that form may need its own periodic images. ", "HSE06": 1.57, "HISS": 2.12, "TASK": 0.67, "r²SCAN": 0.67}, {"member": "50%: interstitial O, in charge 0, 1.2 Å into the amorphous Hf₀.₅Zr₀.₅O₂ from interface 1, amorphous Hf₀.₅Zr₀.₅O₂ under amorphous SiO₂; in charge −2, 1.1 Å into the amorphous Hf₀.₅Zr₀.₅O₂ from interface 1, amorphous Hf₀.₅Zr₀.₅O₂ under amorphous SiO₂ (started beside O44), from the valence edge of amorphous Hf₀.₅Zr₀.₅O₂", "note": "In HSE06 these atoms have left their sites in the clean stack, by up to 1.9 Å: in charge +1, 0, −1 and −2, O215. The energies and levels of such a charge include that rearrangement. In HSE06's charge +1, 0, −1 and −2 the added atom has pushed one of the stack's own over 2 Å away. The place given is the added atom's, and the trap may lie several Å from it. A cell of twice the area moves HSE06's energy of charge 0 by +0.19 eV, so the values aren't converged to better than that. In HSE06's charge +1 the atoms that have moved or rebonded reach nearly or right across the cell, so that form may need its own periodic images. A cell of twice the area gave no check of it.", "HSE06": 1.56, "HISS": 2.04, "TASK": 0.87, "r²SCAN": 0.75}, {"member": "100%: interstitial O, in charge 0, 0.6 Å into the amorphous ZrO₂ from interface 1, amorphous ZrO₂ under amorphous SiO₂; in charge −2, 2.1 Å into the amorphous ZrO₂ from interface 1, amorphous ZrO₂ under amorphous SiO₂ (started beside O44), from the valence edge of amorphous ZrO₂", "note": "In HSE06's charge −1 and −2 the atoms that have moved or rebonded reach nearly or right across the cell, so that form may need its own periodic images. ", "HSE06": 1.6, "HISS": 2.18, "TASK": 0.81, "r²SCAN": 0.72}], "agreement": {"margin": 0.05, "HISS against HSE06": {"on_each_member's_sign": {"agree": 3, "disagree": 0}, "on_each_pair's_order": {"agree": 0, "disagree": 0, "too_close_to_tell": 3}, "mean_difference": 0.537, "mean_absolute_difference_as_percent_of_the_mean_size": 34.0, "mean_absolute_difference_in_changes_between_members_as_percent_of_their_mean_size": null}, "TASK against HSE06": {"on_each_member's_sign": {"agree": 3, "disagree": 0}, "on_each_pair's_order": {"agree": 0, "disagree": 0, "too_close_to_tell": 3}, "mean_difference": -0.793, "mean_absolute_difference_as_percent_of_the_mean_size": 50.3, "mean_absolute_difference_in_changes_between_members_as_percent_of_their_mean_size": null}, "r²SCAN against HSE06": {"on_each_member's_sign": {"agree": 3, "disagree": 0}, "on_each_pair's_order": {"agree": 0, "disagree": 0, "too_close_to_tell": 3}, "mean_difference": -0.863, "mean_absolute_difference_as_percent_of_the_mean_size": 54.8, "mean_absolute_difference_in_changes_between_members_as_percent_of_their_mean_size": null}}}, {"quantity": "the level −1/−2, in eV over the valence edge that each member names", "methods_and_checks": ["Plane-wave PAW DFT, with waves that fade out about a cutoff of 510 eV and end at 561, the one k-point (¼, ¼, ¼) and 0.01 eV of Gaussian smearing. The meta-GGA r²SCAN and the screened hybrid HSE06 each relaxed all the atoms, at a fixed lattice. Each cell is a periodic stack of 200 to 350 atoms or so, and a charge's images are corrected for in a model of layered dielectrics. Each charge has the lowest form that a search found near that site with the charge kept at the defect. Where a level lies outside the stack's gap, one of its charges is only metastable, and may lie several eV over a form that gives its carrier to the bands. A layer's band edges are calculated apart, in the same functional on a k-mesh, and lined up by the potential at its inner atoms. They are the bulk material's, and lack a thin layer's confinement, though a monolayer's are those of the lone sheet. A crystal's have r²SCAN's shift from spin–orbit coupling, which nothing else has, and a glass's lie in the tails of its bands. Against 10 measured levels of dangling bonds at Si and SiC under SiO₂, HSE06 was 0.58 eV off on average (28% of the gap). That failed our check, as it did no better between like cases than predicting no change. On Si its +1/0 levels were on average 0.31 eV too low (28%), and its 0/−1 levels 0.13 eV too high (12%). On SiC those of a C adatom over a second-layer C, which may not be the measured centre, were 2.01 eV too high (62%). Against 46 measured levels of main-group defects in bulk crystals, placed in the middle of such stacks' channels, HSE06 gave a value for 43, and was 0.13 eV off on average (7% of the gap). That missed our marks, but beat predicting no change between like cases. Against 24 measured levels of transition metals placed likewise, HSE06 was 0.18 eV off on average (13% of the gap). That passed our check. Against 9 measured levels in insulators, which are less surely assigned, HSE06 gave a value for 7, and was 0.54 eV off on average (8% of the insulator's calculated gap), mostly too low. That missed our marks, but beat predicting no change between like cases. Against 36 measured valence offsets at insulators, HSE06 was 0.73 eV off on average (36% of their size), mostly too low. That missed our marks, but beat predicting no change between like cases. HSE06's isotropic hyperfine couplings were a median of 22% from 9 measured ones. That missed our marks, but beat predicting no change between like cases."], "members": [{"member": "0%: interstitial O, in charge −1, 2.9 Å into the amorphous HfO₂ from interface 1, amorphous HfO₂ under amorphous SiO₂; in charge −2, 3.0 Å into the amorphous HfO₂ from interface 1, amorphous HfO₂ under amorphous SiO₂ (started beside O44), from the valence edge of amorphous HfO₂", "note": "In HSE06 these two charges are never the lowest together. In HSE06's charge −1 and −2 the added atom has displaced one of the stack's own, which leaves O47 as the interstitial. In HSE06's charge 0 the added atom has pushed one of the stack's own over 2 Å away. The place given is the added atom's, and the trap may lie several Å from it. In HSE06's charge −2 the atoms that have moved or rebonded reach nearly or right across the cell, so that form may need its own periodic images. ", "HSE06": 1.15, "HISS": 1.66, "TASK": 0.36, "r²SCAN": 0.47}, {"member": "50%: interstitial O, in charge −1, 1.1 Å into the amorphous Hf₀.₅Zr₀.₅O₂ from interface 1, amorphous Hf₀.₅Zr₀.₅O₂ under amorphous SiO₂; in charge −2, 1.1 Å into the amorphous Hf₀.₅Zr₀.₅O₂ from interface 1, amorphous Hf₀.₅Zr₀.₅O₂ under amorphous SiO₂ (started beside O44), from the valence edge of amorphous Hf₀.₅Zr₀.₅O₂", "note": "In HSE06 these two charges are never the lowest together. In HSE06 these atoms have left their sites in the clean stack, by up to 1.9 Å: in charge +1, 0, −1 and −2, O215. The energies and levels of such a charge include that rearrangement. In HSE06's charge +1, 0, −1 and −2 the added atom has pushed one of the stack's own over 2 Å away. The place given is the added atom's, and the trap may lie several Å from it. A cell of twice the area moves HSE06's energy of charge 0 by +0.19 eV, so the values aren't converged to better than that. In HSE06's charge +1 the atoms that have moved or rebonded reach nearly or right across the cell, so that form may need its own periodic images. A cell of twice the area gave no check of it.", "HSE06": 1.28, "HISS": 1.71, "TASK": 0.65, "r²SCAN": 0.67}, {"member": "100%: interstitial O, in charge −1, 2.2 Å into the amorphous ZrO₂ from interface 1, amorphous ZrO₂ under amorphous SiO₂; in charge −2, 2.1 Å into the amorphous ZrO₂ from interface 1, amorphous ZrO₂ under amorphous SiO₂ (started beside O44), from the valence edge of amorphous ZrO₂", "note": "In HSE06 these two charges are never the lowest together. In HSE06's charge −1 and −2 the atoms that have moved or rebonded reach nearly or right across the cell, so that form may need its own periodic images. ", "HSE06": 1.05, "HISS": 1.49, "TASK": 0.2, "r²SCAN": 0.45}], "agreement": {"margin": 0.05, "HISS against HSE06": {"on_each_member's_sign": {"agree": 3, "disagree": 0}, "on_each_pair's_order": {"agree": 2, "disagree": 0, "too_close_to_tell": 1}, "mean_difference": 0.46, "mean_absolute_difference_as_percent_of_the_mean_size": 39.7, "mean_absolute_difference_in_changes_between_members_as_percent_of_their_mean_size": 34.8}, "TASK against HSE06": {"on_each_member's_sign": {"agree": 3, "disagree": 0}, "on_each_pair's_order": {"agree": 3, "disagree": 0}, "mean_difference": -0.757, "mean_absolute_difference_as_percent_of_the_mean_size": 65.2, "mean_absolute_difference_in_changes_between_members_as_percent_of_their_mean_size": 95.7}, "r²SCAN against HSE06": {"on_each_member's_sign": {"agree": 3, "disagree": 0}, "on_each_pair's_order": {"agree": 2, "disagree": 0, "too_close_to_tell": 1}, "mean_difference": -0.63, "mean_absolute_difference_as_percent_of_the_mean_size": 54.3, "mean_absolute_difference_in_changes_between_members_as_percent_of_their_mean_size": 34.8}}}]}